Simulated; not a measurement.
{"formula": "Tc3Se4I", "space_group": "P2_1/c", "property": "self-trapping of a carrier as a small polaron", "of": {"carrier": "electron"}, "method": {"name": "r²SCAN+rVV10 supercell at one k-point, searched from several distortions in PBEsol, with the carrier's self-interaction avoided by taking its energy from an orbital of the distorted, neutral cell and its forces from a run with a twentieth of it", "program": "VASP 6.6.1, with our DFT code for the permittivities", "known_error": "In 34 cases in oxides and halides, of which only three were free holes, it agreed with measurement on whether a carrier traps itself."}, "notes": ["A starting distortion around a single atom was calculated for Tc, and for no other element.", "Only a few of the crystal's bonds and sites were distorted, so a trap elsewhere isn't ruled out.", "The values leave out spin–orbit coupling.", "The remaining notes are on the crystal's structure and ground state.", "With spin–orbit coupling a gap in r²SCAN+rVV10 is usually too narrow, so it needn't be nearer the real one than the gap without."], "caution": "The crystal's structure or ground state is in some doubt; see the notes after the results.", "structure": {"cell": {"a": 6.585, "b": 12.039, "c": 11.313, "beta": 115.6}, "sites": [["Tc", "4e", 0.0355, 0.1422, 0.4492], ["Tc", "4e", 0.0412, 0.0564, 0.6606], ["Tc", "4e", 0.3027, 0.5227, 0.0614], ["Se", "4e", 0.2215, 0.7102, 0.9584], ["Se", "4e", 0.2679, 0.0662, 0.3412], ["Se", "4e", 0.2996, 0.6029, 0.2634], ["Se", "4e", 0.3679, 0.1637, 0.6675], ["I", "4e", 0.112, 0.1335, 0.9084]], "relaxed_in": "r²SCAN+rVV10", "starting_structure": "a calculated one from the Materials Project"}, "values": {"trapping_energy_eV": 0.0}, "ground_state": {"method": "r²SCAN+rVV10", "program": "our DFT code", "energy_above_hull_meV_per_atom": 0, "magnetic_order": "none"}, "notes_on_the_results": {"notes": ["The supercell has 64 atoms, and its images lie 11.3 Å apart. In that cell, at one mean-value k-point, away from Γ, VASP relaxed five starting distortions with PBEsol, in which none bound the electron, and then the likeliest of them with r²SCAN+rVV10. In r²SCAN+rVV10, at that k-point, the undistorted cell's lowest empty orbital is 85% on Tc and 12% on Se, counting only what lies within spheres about the atoms, which would miss much of it if it is s-like.", "No self-trapped electron was found. From the likeliest starting structure it spread too far to count as localised in both functionals, even when the forces that it exerts on the atoms were artificially increased. So the trapping energy is given as 0. A large polaron, wider than the cell, isn't ruled out.", "The remaining notes are on the crystal's structure and ground state.", "The ground state's band edges weren't searched for again with spin–orbit coupling, so its gap with that may be too wide.", "At its size, the gap in r²SCAN+rVV10 is typically 20 to 40% too narrow, by our tests, and can be under half the real one."]}, "run_times": {"this_property": ["Our DFT code, r²SCAN single point (32 atoms, 12 k-points): 40 s on 4 vCPUs (Intel Xeon).", "Our DFT code, r²SCAN single point (32 atoms, 63 k-points): 25 s on 16 vCPUs (AMD EPYC).", "Our DFT code, r²SCAN single point with band energies, 2 runs (32 atoms, 12 k-points): 15 s (bands at 11 k-points) and 35 s (bands at 48 k-points) on 16 vCPUs (AMD EPYC).", "Our DFT code, r²SCAN DFPT Γ-point phonons, permittivity and Born charges with their ground state (32 atoms, 36 k-points, further k-points of its own for the field's response): 15 min on 16 vCPUs (Intel Xeon).", "pydefect, finite-size charge corrections, 2 runs: 2 s each on 4 vCPUs (Intel Xeon)."]}}